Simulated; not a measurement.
{"formula": "RbCoNpS3", "space_group": "P2_1/m", "property": "magnetic ground state among collinear orders", "method": {"name": "r²SCAN+rVV10", "program": "dft", "known_error": "On compounds of Ce, Yb and the actinides in our tests, it told rightly whether a magnet has a net moment or is an antiferromagnet in 29 of 41, and gave moments to 30 of 43 that have no magnetic order."}, "notes": ["The moments are spins alone, and a site's is that within a sphere whose radius is about 0.4 of its atom's shortest bond.", "A label such as S3 counts that element's sites, in the structure's order.", "The values with spin–orbit coupling rest on a further run, with no atom moved and the spins started along c. All the others leave it out. A small change in an actinide's spin doesn't show that the coupling matters little.", "A partly filled 5f shell has several states in r²SCAN, and a calculation can end in one that is up to 0.1 eV per atom above the lowest, with another gap and another ranking of the magnetic orders.", "The moments on neptunium are the spins alone, without the orbital moment, which opposes the spin and is usually as large or larger. The real moments on neptunium, and their order, may be quite different, or they may vanish.", "The fillings of the 5f orbitals in these states weren't compared, so some of the difference between them may not be a coupling of the spins.", "r²SCAN puts the filled 5f levels of neptunium too high and the empty ones too low, so the real gap may be much wider than r²SCAN's."], "caution": "Some of these results are doubtful; see the notes after them.", "values": {"magnetic_order": "antiferromagnetic", "kind_of_order_is_decided_in_this_method": true, "net_moment_μB_per_formula_unit": 0.0, "site_moments_μB": {"Co": [1.91, -1.91], "Np": [3.15, -3.15], "S3": [0.08, -0.08]}, "with_spin_orbit": {"sizes_of_spin_moments_μB": {"Co": 1.88, "Np": 2.96}}, "without_it_on_the_same_k_points": {"sizes_of_spin_moments_μB": {"Co": 1.91, "Np": 3.15}}, "list_of_orders": [{"order": "spins opposed in none of the Co–Co pairs at 2.69 Å, all of the Co–Np pairs at 3.26 Å and none at 7.29 Å", "energy_meV_per_magnetic_atom": -17.6}, {"order": "Co opposed to Np (spins opposed in none of the Co–Co pairs at 2.69 Å, all of the Co–Np pairs at 3.26 Å and all at 7.29 Å)", "energy_meV_per_magnetic_atom": -16.5}, {"order": "spins opposed in all of the Co–Co pairs at 2.69 Å, all of the Co–Np pairs at 3.26 Å and all at 7.29 Å", "energy_meV_per_magnetic_atom": -10.7}, {"order": "the ground state's order (spins opposed in half of the Co–Co pairs at 2.69 Å, half of the Co–Np pairs at 3.26 Å and none at 7.29 Å)", "energy_meV_per_magnetic_atom": -2.4}, {"order": "parallel spins", "energy_meV_per_magnetic_atom": 0}]}, "structure": {"cell": {"a": 9.014, "b": 3.956, "c": 9.221, "beta": 109}, "sites": [["Rb", "2e", 0.2057, 0.25, 0.2414], ["Co", "2e", 0.0765, 0.25, 0.5992], ["Np", "2e", 0.6789, 0.25, 0.1588], ["S", "2e", 0.1205, 0.25, 0.8581], ["S", "2e", 0.5365, 0.25, 0.8448], ["S", "2e", 0.8142, 0.25, 0.4653]], "relaxed_in": "r²SCAN+rVV10", "starting_structure": "a calculated one from the Alexandria database"}, "ground_state": {"method": "r²SCAN+rVV10", "program": "dft", "energy_above_hull_meV_per_atom": 18}, "notes_on_the_results": {"notes": ["By their coarse meshes of k-points, the list's energies can be several meV off.", "Spins are opposed in half of the Co–Co pairs at 2.74 Å and in half of the Co–Np pairs at 3.25 Å. The spins form alternating (111) layers, 3.2 Å apart.", "This is the lowest state found from 26 collinear starts. The list's distances and energies, per Co or Np atom, are from rougher runs with fewer k-points, on the structure relaxed from parallel spins. With the two compared states relaxed and with the full k-points, this state lies 21 meV per Co or Np atom below parallel spins. The order that is lowest in the list has no final run to set against this one, so the pattern of the opposed spins is in doubt. The list leaves out further states, from −10.1 up.", "In its magnetic order, a distortion shifts atoms by up to 0.02 Å, which is averaged out in the structure that is given."]}}